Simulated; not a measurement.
{"formula": "Ca2NiIrO6", "space_group": "P2_1/c", "property": "relaxed structure and formation energy", "method": {"name": "r²SCAN+U (U = 2.4 eV on Ni)", "program": "dft", "known_error": "On oxides and halides with a U in our tests, it missed measured formation enthalpies by 0.03 eV per atom and volumes by 1% on average. Its competing phases and elements may have used any of our builds. Put on one zero, their energies agreed within 0.13 meV per atom in nine of ten, but about one magnetic run in fifty ended in another state."}, "notes": ["A learned potential took the relaxation's first steps, and DFT finished it. No distortion of lower symmetry was looked for, except any that an order of spins or orbitals brings, so the crystal may be unstable against one.", "The values with spin–orbit coupling rest on a further run, with no atom moved and the spins started along c. All the others leave it out.", "The hull is built from a list of measured and predicted phases of these elements, in the same method. Most of those were relaxed by a learned potential and then loosely by DFT, which in a few left the potential's cell as it was.", "The energies of the metals with a U, and of O₂, F₂ and Cl₂, each have a shift that is fitted to measured formation enthalpies.", "A label such as O1 counts that element's sites, in the structure's order.", "The formation energy is relative to fcc Ca, Ni's fitted energy, fcc Ir and O₂'s fitted energy.", "Our list of phases has no other structure of this formula, so none was compared.", "The relaxed crystal is itself among the listed phases, one from the Materials Project.", "Its gap is called direct or indirect in the zone of the magnetic cell, which is twice as large as the crystal's primitive cell and folds its bands.", "With spin–orbit coupling a gap in r²SCAN+U is usually too narrow, so it needn't be nearer the real one than the gap without.", "The magnetic orders were compared without spin–orbit coupling, which is strong on Ir, and can change which is lowest.", "r²SCAN+U can choose the wrong magnetic order, or give one to a crystal that really has none."], "caution": "Some of these results are doubtful; see the notes after them.", "structure": {"cell": {"a": 5.354, "b": 5.551, "c": 9.31, "beta": 124.87}, "sites": [["Ca", "4e", 0.2335, 0.0596, 0.7484], ["Ni", "2a", 0, 0, 0], ["Ir", "2d", 0.5, 0, 0.5], ["O", "4e", 0.1612, 0.194, 0.454], ["O", "4e", 0.2604, 0.7113, 0.4497], ["O", "4e", 0.3506, 0.0276, 0.2568]], "relaxed_in": "r²SCAN+U (U = 2.4 eV on Ni)", "before_relaxation": {"source": "a calculated one from the Materials Project", "space_group": "P2_1/c", "cell": {"a": 5.422, "b": 5.632, "c": 9.434, "beta": 124.88}, "sites": [["Ca", "4e", 0.2329, 0.0605, 0.7481], ["Ni", "2a", 0, 0, 0], ["Ir", "2d", 0.5, 0, 0.5], ["O", "4e", 0.1593, 0.1932, 0.4523], ["O", "4e", 0.259, 0.712, 0.4474], ["O", "4e", 0.3546, 0.0303, 0.2573]]}}, "values": {"formation_energy_eV_per_atom": -2.026, "energy_above_hull_meV_per_atom": 0, "band_gap_eV": 0.75, "gap_is_direct": true, "least_direct_gap_eV": 0.75, "density_g_per_cm3": 6.25, "volume_Å3_per_atom": 11.35, "magnetic_order": "antiferromagnetic", "kind_of_order_is_decided_in_this_method": true, "net_moment_μB_per_formula_unit": 0.0, "formation_energy_with_spin_orbit_eV_per_atom": -2.034, "band_gap_with_spin_orbit_eV": 0.59, "dimensions_of_bonding": 3, "is_polar": false, "nearest_neighbours_Å": {"Ir–O": 1.93, "Ni–O": 2.03, "Ca–O": 2.31}, "neighbours": {"Ca": "8 O at 2.31 to 2.69 Å [1 more O at 3.14 Å]", "Ni": "6 O (2 at 2.03, 2 at 2.06 and 2 at 2.07 Å) [NiO₆ octahedron]", "Ir": "6 O (2 at 1.93 and 4 at 1.94 Å) [IrO₆ octahedron]", "O1": "1 Ir at 1.94 Å, 1 Ni at 2.06 Å (Ir–O–Ni 150°) and 3 Ca (1 at 2.33, 1 at 2.56 and 1 at 2.65 Å)", "O2": "1 Ir at 1.94 Å, 1 Ni at 2.07 Å (Ir–O–Ni 149°) and 3 Ca (1 at 2.34, 1 at 2.54 and 1 at 2.69 Å)", "O3": "1 Ir at 1.93 Å, 1 Ni at 2.03 Å (Ir–O–Ni 149°) and 2 Ca at 2.31 and 2.37 Å"}, "shortest_distances_of_other_pairs_Å": {"Ca–Ni": 3.1, "Ca–Ir": 3.11, "Ca–Ca": 3.75, "Ni–Ir": 3.82}, "lowest_mixture_of_other_formulas": [{"formula": "Ca3IrO6", "space_group": "R-3", "share_of_atoms": 0.667, "formation_energy_eV_per_atom": -2.453, "structure_is_from": "OQMD"}, {"formula": "Ni7O8", "space_group": "Fm-3m", "share_of_atoms": 0.167, "formation_energy_eV_per_atom": -1.166, "structure_is_from": "our own calculations"}, {"formula": "NiIr2O6", "space_group": "P4_2/mnm", "share_of_atoms": 0.1, "formation_energy_eV_per_atom": -1.053, "structure_is_by_analogy": true}, {"formula": "NiIrO4", "space_group": "Cmmm", "share_of_atoms": 0.067, "formation_energy_eV_per_atom": -1.003, "structure_is_from": "OQMD"}], "energy_above_that_mixture_meV_per_atom": -24}, "notes_on_the_results": {"notes": ["Through its 8 O, Ca shares faces with 1 Ni and 1 Ir, edges with 4 Ca, 2 Ni and 2 Ir, and corners with 6 Ca, 1 Ni and 1 Ir. Through its 6 O, Ni shares faces with 2 Ca, edges with 4 Ca, and corners with 2 Ca and 6 Ir. Through its 6 O, Ir shares faces with 2 Ca, edges with 4 Ca, and corners with 2 Ca and 6 Ni.", "In its magnetic order, a distortion shifts atoms by up to 0.03 Å, which is averaged out in the structure that is given. Before that averaging, Ni has 6 O at 2.03 to 2.07 Å.", "Occupations of the d shells' natural orbitals, out of 1 for each spin, with U = 2.4 eV on Ni: Ni, majority 1.00 × 2, 0.99, 0.98 × 2 and minority 0.99 × 3, 0.15 × 2.", "Its band edges weren't searched for again with spin–orbit coupling, so its gap with that may be too wide.", "The crystal has moments on Ir, which has no U, and in our tests on such compounds the gap in r²SCAN+U was typically a third of HSE06's."]}, "run_times": {"relaxation_and_ground_state": ["The learned potential PET-OMat, first guess at the structure, which DFT may not use (20 atoms): 8 s on 4 vCPUs (Intel Xeon).", "r²SCAN+U single point, 3 runs (20 atoms): from 13 s (60 k-points, light settings) to 28 s (36 k-points, spin-polarised) on 4 vCPUs (AMD EPYC), summing to 62 s.", "r²SCAN+U single point, 33 runs (spin-polarised): from 9 s (20 atoms, 60 k-points, light settings) to 1.7 min (40 atoms, 96 k-points) on 16 vCPUs, summing to 15 min.", "r²SCAN+U search for the lowest filling of the orbitals (20 atoms, 12 k-points, spin-polarised, light settings): 48 s on 4 vCPUs (AMD EPYC).", "r²SCAN+U relaxation, 5 runs (spin-polarised): from 23 s (20 atoms, 90 k-points, 5 steps) to 1.9 min (40 atoms, 45 k-points, 5 steps) on 16 vCPUs (AMD EPYC), summing to 5.3 min.", "r²SCAN+U single point with band energies, 4 runs (40 atoms, spin-polarised): from 49 s (30 k-points, bands at 12 k-points) to 5.1 min (96 k-points, bands at 174 k-points) on 16 vCPUs (AMD EPYC), summing to 11 min.", "r²SCAN+U+SOC single point with band energies (40 atoms, 30 k-points, bands at 12 k-points): 2.0 min on 16 vCPUs (AMD EPYC).", "Together these used 8.9 vCPU-hours."]}}